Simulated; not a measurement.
{"formula": "Mn3Ga2O8", "space_group": "C2/m", "property": "band gap", "method": {"name": "HSE06, without phonons or spin–orbit coupling", "program": "dft", "known_error": "In our tests on 44 magnetic insulators of 3d metals, HSE06 missed the measured gap, mostly an edge of absorption, by 0.7 eV on average, and was usually too wide."}, "notes": ["Whether the gap is direct is judged in the zone of the magnetic cell, which is twice as large as the crystal's primitive cell and folds its bands.", "Excitations within a partly filled d shell can absorb light far below this gap.", "The remaining notes are on the crystal's structure and ground state.", "r²SCAN+U can choose the wrong magnetic order, or give one to a crystal that really has none."], "structure": {"cell": {"a": 9.516, "b": 5.592, "c": 5.311, "beta": 92.54}, "sites": [["Mn", "2a", 0, 0, 0], ["Mn", "4h", 0, 0.2524, 0.5], ["Ga", "4i", 0.2942, 0, 0.9292], ["O", "4i", 0.0907, 0, 0.325], ["O", "4i", 0.3928, 0, 0.6389], ["O", "8j", 0.1319, 0.2274, 0.882]], "relaxed_in": "r²SCAN+U (U = 1.7 eV on Mn)", "starting_structure": "a calculated one from the Alexandria database"}, "values": {"band_gap_eV": 2.97, "gap_type": "indirect", "least_direct_gap_eV": 3.04, "sizes_of_the_largest_moments_within_atomic_spheres_μB": {"Mn": 3.28}}, "ground_state": {"method": "r²SCAN+U", "program": "dft", "energy_above_hull_meV_per_atom": 12, "band_gap_eV": 1.65, "magnetic_order": "antiferromagnetic"}, "run_times": {"this_property": ["HSE06 single point with band energies (26 atoms, 32 k-points, bands at 7 k-points, spin-polarised): 89 s on 16 vCPUs (AMD EPYC)."]}}